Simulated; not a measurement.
{"what": "The passage of one Cd atom through monolayer 1T-HfS₂ with two S vacancies, one in each face and as close as they can be.", "series": ["Metals through monolayer 1T-HfS₂ with two S vacancies, one in each face and as close as they can be (the metal changes)", "Cd through openings in monolayer 1T-HfS₂ (the opening changes)", "Cd through sheets with two chalcogen vacancies, one in each face and as close as they can be (the sheet changes)"], "method": "Plane-wave PAW DFT in our DFT code, with a smooth cutoff about 390 eV, Gaussian smearing of 0.01 eV, a dipole correction and a search for lower electronic states at each minimum and top. Structures, and every value that names no other method, are from r²SCAN+rVV10 on Γ alone, at its own lattice constant. The values of HSE06+rVV10, rev-vdW-DF2, RPBE are single points at those structures, and not their own minima or saddles. HSE06's rVV10 has our DFT code's own fitted damping. RPBE has no dispersion. Each value under energies includes the change that r²SCAN+rVV10 gave on a Γ-centred 3×3 k-mesh. The periodic cell is neutral, with one guest, and the sheet free-standing, with no substrate, metal film or field. Energies are static, with no zero-point or thermal terms, and with collinear spin and no spin–orbit coupling.", "search": "The learned potential PET-MAD-S 1.6 proposed the structures: it dropped the atom on up to ten spots of each face (or of one, where they're alike) and put it at 16 random places in the sheet, all within 3.4 Å of the defect's middle, and relaxed 15 ways through, of which 1 had its minima relaxed in DFT. The minima and tops given here were then relaxed in r²SCAN+rVV10, with every atom free and the cell fixed, the tops by a climbing elastic band. The atom was also dropped into the widest channel in r²SCAN+rVV10 itself. The path is the lowest over all those hops, which may be joined through copies by symmetry. Hops that looked far lower than the highest weren't climbed. No path was tried on which the atom stays behind in place of one of the sheet's, so a lower route may exist.", "lab_check": "The barriers are unchecked, as we found no measured one for a metal's passage through a known opening. Against related measurements, mostly on supported sheets or bulk crystals, r²SCAN+rVV10 missed two of our marks. Taking a top under the free atom's energy plus 0.3 eV as passable, it gave 4 of 5 reported outcomes (3 of them inferred with DFT's help), but not the only one that was blocked, Au at bilayer silica. For K on graphene it gave a binding 46% (0.46 eV) stronger, and a height just over 7% lower, than those on graphite, against marks of 25% and 7%. It met our marks on 6 bond lengths in graphene's holes (1.2% off on average; 4 are EXAFS fits of N-doped carbon powders) and on adatoms' sites and magnetism (5 of 6 right, but not Co's site).", "known_errors": "The search can miss a lower path or minimum. A second one, with other random starts and twice the effort, moved 5 of 58 random cases' barriers by over 0.1 eV: one down by 0.4 eV (53%), and four up by 8 to 14%. Another learned potential led DFT to a barrier over 0.1 eV lower in 2 of 27 (by 4 to 5%), and to such a deeper minimum in 1 of 28 (by 7% of its binding). Cells about twice as large moved 10 barriers by 0.05 eV on average (1.5% of their mean, but 45% of the smallest), and their binding energies by up to 7%, though the cases that depend most on the k-mesh weren't among them. In 4 cases VASP, on the same structures, differed by up to 0.02 eV in the barrier (at most 8%) and up to 0.13 eV in the binding energy (29% of that one).", "definitions": "A minimum counts if the guest has pulled none of the sheet's atoms from its place and lies within 4.2 Å of the defect's axis, or else only where no other was found. A landing is the lowest such one that an atom dropped from that side relaxed into, which can lie within the sheet, or at which the proposed paths stopped at over 1.9 Å from the middle on that side, if the way from there has the same top. A barrier is the path's top over that landing, so it leaves out the energy to get away again afterwards. The binding energy is the free atom's and the empty sheet's, less that of the deepest minimum that counts, which needn't lie on the path. A height is over the sheet's middle plane, as that lies about the atom. The solid metal is hcp Cd.", "empty_sheet": {"cell": "Hf16S30", "unstrained_lattice_constant_A": 3.633, "faces_are_alike": true, "widest_straight_channel_radius_to_the_nuclei_A": 2.2, "cell_moment_muB": {"r²SCAN+rVV10": 2.0, "HSE06+rVV10": 2.0, "rev-vdW-DF2": 2.0, "RPBE": 2.0}, "about_the_moments": "On the finer k-mesh r²SCAN+rVV10 gives the cell 1.78 μB, so these moments, and the splitting of any levels, come partly from the coarser one.", "highest_filled_and_lowest_empty_level_from_the_upper_vacuum_eV": {"r²SCAN+rVV10": [-5.05, -4.95], "HSE06+rVV10": [-5.07, -4.81]}, "about": "This is the lowest form that was found from starts near the plain cut. One whose atoms have hopped to other sites could be lower.", "largest_move_as_the_opening_relaxed_A": 0.38}, "free_atom_moment_muB": {"r²SCAN+rVV10": 0.0, "HSE06+rVV10": 0.0, "rev-vdW-DF2": 0.0, "RPBE": 0.0}, "energies": {"barrier_from_above_eV": {"r²SCAN+rVV10": 1.95, "HSE06+rVV10": 2.04, "rev-vdW-DF2": 1.85, "RPBE": 2.29}, "binding_energy_eV": {"r²SCAN+rVV10": 1.19, "HSE06+rVV10": 1.18, "rev-vdW-DF2": 0.94, "RPBE": 0.38}, "top_over_the_free_atom_eV": {"r²SCAN+rVV10": 0.76, "HSE06+rVV10": 0.86, "rev-vdW-DF2": 0.91, "RPBE": 1.91}, "deepest_minimum_over_the_solid_metal_eV": {"r²SCAN+rVV10": 0.14}, "top_over_the_solid_metal_eV": {"r²SCAN+rVV10": 2.08}, "deepest_minimum_over_an_adatom_on_the_perfect_sheet_eV": {"r²SCAN+rVV10": -0.95, "HSE06+rVV10": -0.96, "rev-vdW-DF2": -0.76, "RPBE": -0.56}, "top_over_an_adatom_on_the_perfect_sheet_eV": {"r²SCAN+rVV10": 1.0, "HSE06+rVV10": 1.08, "rev-vdW-DF2": 1.08, "RPBE": 1.73}}, "agreement": {"barrier_from_above": "The 4 functionals span 0.44 eV (23% of r²SCAN+rVV10's value), and agree on the sign.", "binding_energy": "The 4 functionals span 0.81 eV (68% of r²SCAN+rVV10's value), and agree on the sign.", "top_over_the_free_atom": "The 4 functionals span 1.15 eV (151% of r²SCAN+rVV10's value), and agree on the sign."}, "rates": {"about": "log₁₀ of the passages a second of an atom at the upper landing, by Arrhenius's law with an assumed, and not calculated, attempt frequency of 10¹³ per second. It leaves out getting away on the far side, and the atom's leaving by easier ways.", "at_100_C": {"r²SCAN+rVV10": -13.3, "HSE06+rVV10": -14.6, "rev-vdW-DF2": -12.0, "RPBE": -17.9, "spread_in_decades": 5.9}, "at_400_C": {"r²SCAN+rVV10": -1.6, "HSE06+rVV10": -2.3, "rev-vdW-DF2": -0.9, "RPBE": -4.1, "spread_in_decades": 3.3}}, "landing_from_above": {"height_A": 2.06, "nearest_neighbours_A": {"Hf": [3.13, 3.13, 3.18]}, "guest_hirshfeld_moment_muB": 0.1, "guest_bader_charge_e": 0.07, "largest_move_of_a_sheet_atom_A": 0.07, "cell_moment_muB": {"r²SCAN+rVV10": 0.0, "HSE06+rVV10": 0.0, "rev-vdW-DF2": 0.0, "RPBE": 0.0}, "about_the_moments": "On the finer k-mesh r²SCAN+rVV10 gives the cell 1.33 μB, so these moments, and the splitting of any levels, come partly from the coarser one.", "highest_filled_and_lowest_empty_level_from_the_upper_vacuum_eV": {"r²SCAN+rVV10": [-4.78, -4.63], "HSE06+rVV10": [-4.79, -4.46]}}, "top_of_the_path": {"height_A": 0.06, "nearest_neighbours_A": {"S": [2.63, 2.63], "Hf": [2.63, 2.63, 2.91]}, "guest_hirshfeld_moment_muB": 0.0, "guest_bader_charge_e": -0.15, "largest_move_of_a_sheet_atom_A": 0.45, "cell_moment_muB": {"r²SCAN+rVV10": 0.0, "HSE06+rVV10": 0.0, "rev-vdW-DF2": 0.0, "RPBE": 0.0}, "highest_filled_and_lowest_empty_level_from_the_upper_vacuum_eV": {"r²SCAN+rVV10": [-5.14, -4.89], "HSE06+rVV10": [-5.16, -4.78]}, "energy_of_bending_the_sheet_alone_eV": 0.83}, "path": {"about": "From above to below, in r²SCAN+rVV10, without the finer mesh. Energies count from the landing from above, and the images' include the smearing's entropy.", "steps": [{"minimum_eV": 0.0, "height_A": 2.06, "nearest_neighbours_A": {"Hf": [3.13, 3.13, 3.18]}}, {"hop": "climbed", "top_eV": 2.02, "images_height_A": [2.06, 1.91, 1.4, 0.81, 0.06, -0.65, -1.32, -1.76, -2.06], "images_eV": [0.0, 0.08, 0.52, 1.36, 2.02, 1.45, 0.52, 0.14, 0.0], "images_cell_moment_muB": [0.0, 0.0, 0.0, 0.0, 0.0, 0.0, 0.0, 0.0, 0.0]}, {"minimum_eV": 0.0, "height_A": -2.06, "nearest_neighbours_A": {"Hf": [3.13, 3.13, 3.18]}}], "crosses_this_far_from_the_axis_A": 0.6}, "structures": {"about": "Cartesian positions in Å, from r²SCAN+rVV10, of the guest and of 24 of the sheet's atoms about its way.", "cell": [[14.533, 0.0, 0.0], [-7.267, 12.586, 0.0], [0.0, 0.0, 17.0]], "empty": ["Hf -1.06 1.83 0.00", "Hf -2.77 4.80 0.00", "S -0.89 3.70 1.48", "S -2.76 2.62 -1.48", "Hf 2.77 -4.80 0.00", "Hf 1.06 -1.83 0.00", "S 2.75 -2.62 1.48", "S 0.89 -3.70 -1.48", "Hf 2.98 1.72 -0.24", "S 4.49 0.56 1.36", "S 2.60 -0.50 -1.38", "Hf 0.92 4.74 -0.04", "S 2.73 3.61 1.36", "S 0.87 2.50 -1.38", "Hf 4.57 -1.57 -0.05", "S 4.68 2.70 -1.57", "S -4.68 -2.70 1.57", "Hf -4.57 1.57 0.05", "S -2.60 0.50 1.38", "S -4.49 -0.56 -1.36", "Hf -0.92 -4.74 0.05", "Hf -2.97 -1.72 0.24", "S -0.87 -2.50 1.38", "S -2.73 -3.61 -1.36"], "landing_from_above": ["Cd 0.97 0.56 2.01", "Hf -1.04 1.80 -0.04", "Hf -2.76 4.79 0.00", "S -0.87 3.67 1.47", "S -2.78 2.62 -1.48", "Hf 2.76 -4.78 -0.01", "Hf 1.04 -1.80 -0.04", "S 2.74 -2.59 1.47", "S 0.88 -3.71 -1.48", "Hf 2.91 1.68 -0.24", "S 4.47 0.55 1.37", "S 2.64 -0.52 -1.44", "Hf 0.92 4.75 -0.06", "S 2.72 3.60 1.38", "S 0.87 2.54 -1.44", "Hf 4.57 -1.58 -0.06", "S 4.65 2.69 -1.54", "S -4.65 -2.68 1.58", "Hf -4.57 1.57 0.06", "S -2.60 0.52 1.40", "S -4.48 -0.55 -1.35", "Hf -0.93 -4.75 0.06", "Hf -2.95 -1.70 0.24", "S -0.85 -2.51 1.40", "S -2.72 -3.60 -1.35"], "top_of_the_path": ["Cd -0.49 -0.28 0.06", "Hf -1.21 2.25 -0.05", "Hf -2.84 4.91 -0.01", "S -0.92 3.94 1.55", "S -2.93 2.77 -1.59", "Hf 2.84 -4.91 0.00", "Hf 1.34 -2.17 -0.05", "S 2.95 -2.77 1.55", "S 0.94 -3.93 -1.59", "Hf 2.88 1.66 -0.21", "S 4.46 0.54 1.38", "S 2.66 -0.58 -1.37", "Hf 0.92 4.82 0.00", "S 2.69 3.59 1.38", "S 0.83 2.60 -1.37", "Hf 4.63 -1.61 -0.01", "S 4.59 2.65 -1.52", "S -4.69 -2.71 1.60", "Hf -4.61 1.64 -0.04", "S -2.60 0.62 1.33", "S -4.47 -0.57 -1.34", "Hf -0.89 -4.81 -0.04", "Hf -3.01 -1.74 0.28", "S -0.76 -2.56 1.33", "S -2.73 -3.59 -1.34"]}, "run_times": ["relaxation with r²SCAN+rVV10 in our DFT code (3 atoms): 8 s on 8 vCPUs (AMD EPYC).", "starting structures, relaxed by the learned potential PET-MAD-S 1.6 (46 atoms): 45 s on 4 vCPUs (AMD EPYC).", "r²SCAN+rVV10 relaxations in our DFT code, with searches for lower electronic states, 19 runs (46 to 47 atoms): 155 to 911 s each on 16 vCPUs (AMD EPYC, Intel Xeon).", "a search for resting places and paths, by the learned potential PET-MAD-S 1.6 (47 atoms): 174 s on 8 vCPUs (Intel Xeon).", "r²SCAN+rVV10 climbing elastic band in our DFT code, with a search for lower electronic states at its top (47 atoms): 1,150 s on 16 vCPUs (Intel Xeon Platinum 8488C).", "single points in our DFT code, with searches for lower electronic states, by r²SCAN+rVV10, rev-vdW-DF2, RPBE, 4 runs (1 to 47 atoms): 16 to 845 s each on 16 vCPUs (AMD EPYC).", "HSE06+rVV10 single point in our DFT code, started from r²SCAN+rVV10's, with searches for lower electronic states, 3 runs (1 to 47 atoms): 13 to 65 s each on one H100.", "single points in our DFT code, with searches for lower electronic states, by r²SCAN+rVV10 (46 atoms): 119 s on 16 vCPUs (Intel Xeon).", "HSE06+rVV10 single point in our DFT code, started from r²SCAN+rVV10's, with searches for lower electronic states (46 atoms): 40 s on one H200.", "r²SCAN+rVV10 relaxation of the solid metal in our DFT code (2 atoms): 7 s on 8 vCPUs (AMD EPYC)."]}